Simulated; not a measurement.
{"material": "amorphous Al₀.₆P₀.₄O₁.₃₈N₀.₃₅ on GaN", "family": "amorphous insulators on GaN and silicon carbide", "design": {"channel": "GaN", "host": "Al", "guest": "P", "share": 0.4, "nitrogen": 0.2}, "what": "one periodic stack of amorphous Al₀.₆P₀.₄O₁.₃₈N₀.₃₅ and GaN(0001), with two interfaces", "formula": "Al27Ga120H18N137O69P18", "method": "Quenched from the melt with the learned potential PET-MAD, and partly relaxed in r²SCAN with the channel's inner planes held. The barriers use this stack's line-up, HSE06 edges for the channel, and dielectric-dependent PBE0 edges for the vibrating glass. The channel is two mirrored halves, whose backs are capped with hydrogen and face each other across a gap.", "check_against_measurements": {"summary": "Barriers for holes were compared with 18 photoemission values from three groups, mostly of simple oxides on GaN. A change of insulator within one group's values was 0.63 eV off, against 1.03 eV for predicting no change, but among the metal oxides alone it was hardly better than predicting no change. Barriers for electrons failed the same check (1.6 eV off, no better than no change), and oxynitrides, the interface's own dipole and the other properties are unchecked.", "properties": {"barrier for holes": {"bar": "missed, with an error in a change of 0.63 eV, where 0.5 was allowed and predicting no change gives 1.03", "least_change_taken_as_resolved": "0.65 eV"}}, "failed": {"barrier for electrons": "an error in a change of 1.63 eV, against a bar of 0.50 and 1.60 for predicting no change"}}, "known_limit": "Against 12 measured cases on GaN and SiC, ten of this method's conduction edges were within about 0.8 eV, as often high as low. MgO's was about 3 eV too low, and that of an oxide of Al and Ti 1.5 eV too high. So a change in the barrier for electrons between insulators was no better than predicting none.", "caveats": ["By our own rule, a cell is partly crystallised if its cations' strongest Bragg peak is over half a perfect crystal's. Glassy ones have 0.15 to 0.4 of it, and some lie between.", "The hybrid's gaps of these glasses can miss those of real films by about 2 eV either way. Silica's is 9.9 eV against a measured 8.9 (Afanas'ev and Stesmans, 2000), and MgO's barriers on GaN are 2.3 eV for holes and 0.1 for electrons, against a measured 1.2 and 2.8 (Supardan and colleagues, 2019)."], "against_photoemission": "This very pair wasn't compared. In the check's Al₂O₃ on GaN, the insulator's conduction edge over the channel's valence edge is 0.13 eV above the median of 3 series of measurements (whose values span 0.8 eV), and the barrier for holes is within 0.1 eV of the median of 2 series of measurements (whose values span 0.8 eV). In the check's Al₀.₆₄Ti₀.₃₆O₁.₆₈ on GaN, the insulator's conduction edge over the channel's valence edge is 1.55 eV above one group's measured value, and the barrier for holes is 0.66 eV above one group's measured value. Nitrogen moves the valence edge, and this design may miss by another amount.", "quench_ps": 13.8, "partly_crystallised": false, "strongest_bragg_peak_of_the_cations": 0.193, "barriers_ev": {"electrons": 2.867, "holes": 1.345}, "r2scan_gap_at_one_k_point_ev": 1.528, "largest_force_left_ev_angstrom": 0.129, "structure_from_learned_potential": {"lattice_angstrom": [[9.567, 5.524, 0.0], [-9.567, 5.524, 0.0], [0.0, 0.0, 45.922]], "sites_fractional": [["Ga", 0.9967, 0.4994, 0.6111], ["Ga", 0.1661, 0.8341, 0.6074], ["Ga", 0.0013, 0.0091, 0.6098], ["Ga", 0.1664, 0.3416, 0.6104], ["Ga", 0.3292, 0.6699, 0.6166], ["Ga", 0.3329, 0.167, 0.6116], ["Ga", 0.4902, 0.499, 0.6131], ["Ga", 0.6584, 0.8316, 0.6086], ["Ga", 0.4969, 0.0027, 0.6084], ["Ga", 0.6671, 0.3348, 0.6113], ["Ga", 0.8359, 0.6685, 0.6078], ["Ga", 0.831, 0.171, 0.61], ["N", 0.1625, 0.665, 0.5969], ["N", 0.3317, 0.003, 0.5947], ["N", 0.1698, 0.1746, 0.5972], ["N", 0.3323, 0.5078, 0.5974], ["N", 0.4933, 0.8352, 0.5967], ["N", 0.5003, 0.3355, 0.5985], ["N", 0.6652, 0.6641, 0.5979], ["N", 0.8297, 0.0009, 0.5969], ["N", 0.6637, 0.1685, 0.5962], ["N", 0.8311, 0.5003, 0.596], ["N", 0.9998, 0.8405, 0.5967], ["N", 0.999, 0.3344, 0.596], ["Ga", 0.167, 0.6653, 0.5548], ["Ga", 0.3335, 0.001, 0.5533], ["Ga", 0.1681, 0.1686, 0.5546], ["Ga", 0.3336, 0.5021, 0.5552], ["Ga", 0.4974, 0.8325, 0.5545], ["Ga", 0.5003, 0.3337, 0.5554], ["Ga", 0.6656, 0.6653, 0.5546], ["Ga", 0.8329, 0.0005, 0.5542], ["Ga", 0.6663, 0.167, 0.5541], ["Ga", 0.8333, 0.4991, 0.554], ["Ga", 0.0004, 0.8347, 0.5538], ["Ga", 0.0005, 0.3338, 0.5541], ["N", 0.0, 0.5, 0.5405], ["N", 0.1667, 0.8333, 0.5405], ["N", 0.0, 0.0, 0.5405], ["N", 0.1667, 0.3333, 0.5405], ["N", 0.3333, 0.6667, 0.5405], ["N", 0.3333, 0.1667, 0.5405], ["N", 0.5, 0.5, 0.5405], ["N", 0.6667, 0.8333, 0.5405], ["N", 0.5, 0.0, 0.5405], ["N", 0.6667, 0.3333, 0.5405], ["N", 0.8333, 0.6667, 0.5405], ["N", 0.8333, 0.1667, 0.5405], ["Ga", 0.0, 0.5, 0.4979], ["Ga", 0.1667, 0.8333, 0.4979], ["Ga", 0.0, 0.0, 0.4979], ["Ga", 0.1667, 0.3333, 0.4979], ["Ga", 0.3333, 0.6667, 0.4979], ["Ga", 0.3333, 0.1667, 0.4979], ["Ga", 0.5, 0.5, 0.4979], ["Ga", 0.6667, 0.8333, 0.4979], ["Ga", 0.5, 0.0, 0.4979], ["Ga", 0.6667, 0.3333, 0.4979], ["Ga", 0.8333, 0.6667, 0.4979], ["Ga", 0.8333, 0.1667, 0.4979], ["N", 0.1667, 0.6667, 0.4839], ["N", 0.3333, 1.0, 0.4839], ["N", 0.1667, 0.1667, 0.4839], ["N", 0.3333, 0.5, 0.4839], ["N", 0.5, 0.8333, 0.4839], ["N", 0.5, 0.3333, 0.4839], ["N", 0.6667, 0.6667, 0.4839], ["N", 0.8333, 1.0, 0.4839], ["N", 0.6667, 0.1667, 0.4839], ["N", 0.8333, 0.5, 0.4839], ["N", 0.0, 0.8333, 0.4839], ["N", 1.0, 0.3333, 0.4839], ["Ga", 0.1667, 0.6667, 0.4413], ["Ga", 0.3333, 1.0, 0.4413], ["Ga", 0.1667, 0.1667, 0.4413], ["Ga", 0.3333, 0.5, 0.4413], ["Ga", 0.5, 0.8333, 0.4413], ["Ga", 0.5, 0.3333, 0.4413], ["Ga", 0.6667, 0.6667, 0.4413], ["Ga", 0.8333, 1.0, 0.4413], ["Ga", 0.6667, 0.1667, 0.4413], ["Ga", 0.8333, 0.5, 0.4413], ["Ga", 0.0, 0.8333, 0.4413], ["Ga", 1.0, 0.3333, 0.4413], ["N", 0.0, 0.5, 0.4274], ["N", 0.1667, 0.8333, 0.4274], ["N", 0.0, 0.0, 0.4274], ["N", 0.1667, 0.3333, 0.4274], ["N", 0.3333, 0.6667, 0.4274], ["N", 0.3333, 0.1667, 0.4274], ["N", 0.5, 0.5, 0.4274], ["N", 0.6667, 0.8333, 0.4274], ["N", 0.5, 0.0, 0.4274], ["N", 0.6667, 0.3333, 0.4274], ["N", 0.8333, 0.6667, 0.4274], ["N", 0.8333, 0.1667, 0.4274], ["Ga", 0.0, 0.5, 0.3848], ["Ga", 0.1667, 0.8333, 0.3848], ["Ga", 0.0, 0.0, 0.3848], ["Ga", 0.1667, 0.3333, 0.3848], ["Ga", 0.3333, 0.6667, 0.3848], ["Ga", 0.3333, 0.1667, 0.3848], ["Ga", 0.5, 0.5, 0.3848], ["Ga", 0.6667, 0.8333, 0.3848], ["Ga", 0.5, 0.0, 0.3848], ["Ga", 0.6667, 0.3333, 0.3848], ["Ga", 0.8333, 0.6667, 0.3848], ["Ga", 0.8333, 0.1667, 0.3848], ["N", 0.1667, 0.6667, 0.3708], ["N", 0.3333, 1.0, 0.3708], ["N", 0.1667, 0.1667, 0.3708], ["N", 0.3333, 0.5, 0.3708], ["N", 0.5, 0.8333, 0.3708], ["N", 0.5, 0.3333, 0.3708], ["N", 0.6667, 0.6667, 0.3708], ["N", 0.8333, 1.0, 0.3708], ["N", 0.6667, 0.1667, 0.3708], ["N", 0.8333, 0.5, 0.3708], ["N", 0.0, 0.8333, 0.3708], ["N", 1.0, 0.3333, 0.3708], ["H", 0.3333, 1.0, 0.3486], ["H", 0.1667, 0.1667, 0.3486], ["H", 0.3333, 0.5, 0.3486], ["H", 0.5, 0.8333, 0.3486], ["H", 0.6667, 0.6667, 0.3486], ["H", 0.6667, 0.1667, 0.3486], ["H", 0.8333, 0.5, 0.3486], ["H", 0.0, 0.8333, 0.3486], ["H", 1.0, 0.3333, 0.3486], ["Ga", 0.001, 0.5065, 0.9999], ["Ga", 0.1753, 0.8443, 0.0004], ["Ga", 0.994, 0.9994, 0.9996], ["Ga", 0.1677, 0.328, 0.9976], ["Ga", 0.3331, 0.6633, 0.9977], ["Ga", 0.3339, 0.1672, 0.0033], ["Ga", 0.5008, 0.4992, 0.0004], ["Ga", 0.6628, 0.8323, 0.0054], ["Ga", 0.5009, 0.0022, 0.0024], ["Ga", 0.6694, 0.3334, 0.9985], ["Ga", 0.8275, 0.6678, 0.9998], ["Ga", 0.8313, 0.1648, 0.0027], ["N", 0.1683, 0.6704, 0.0131], ["N", 0.3371, 0.0033, 0.0166], ["N", 0.1628, 0.1637, 0.0139], ["N", 0.3288, 0.4956, 0.0129], ["N", 0.4918, 0.8313, 0.0147], ["N", 0.5042, 0.3336, 0.0138], ["N", 0.665, 0.6656, 0.0164], ["N", 0.833, 0.0005, 0.0163], ["N", 0.6666, 0.1692, 0.0151], ["N", 0.8322, 0.5021, 0.0131], ["N", 0.0009, 0.8343, 0.0125], ["N", 0.0029, 0.3366, 0.0115], ["Ga", 0.1676, 0.6676, 0.0559], ["Ga", 0.3335, 0.9999, 0.0579], ["Ga", 0.1655, 0.1663, 0.0566], ["Ga", 0.3325, 0.4995, 0.0558], ["Ga", 0.4975, 0.8325, 0.0571], ["Ga", 0.5017, 0.334, 0.0565], ["Ga", 0.6667, 0.6657, 0.0577], ["Ga", 0.8342, 0.0002, 0.0578], ["Ga", 0.6663, 0.1675, 0.0571], ["Ga", 0.8329, 0.5002, 0.0561], ["Ga", 0.0001, 0.8334, 0.0559], ["Ga", 0.0016, 0.3345, 0.0558], ["N", 0.0, 0.5, 0.0705], ["N", 0.1667, 0.8333, 0.0705], ["N", 0.0, 0.0, 0.0705], ["N", 0.1667, 0.3333, 0.0705], ["N", 0.3333, 0.6667, 0.0705], ["N", 0.3333, 0.1667, 0.0705], ["N", 0.5, 0.5, 0.0705], ["N", 0.6667, 0.8333, 0.0705], ["N", 0.5, 0.0, 0.0705], ["N", 0.6667, 0.3333, 0.0705], ["N", 0.8333, 0.6667, 0.0705], ["N", 0.8333, 0.1667, 0.0705], ["Ga", 0.0, 0.5, 0.1131], ["Ga", 0.1667, 0.8333, 0.1131], ["Ga", 0.0, 0.0, 0.1131], ["Ga", 0.1667, 0.3333, 0.1131], ["Ga", 0.3333, 0.6667, 0.1131], ["Ga", 0.3333, 0.1667, 0.1131], ["Ga", 0.5, 0.5, 0.1131], ["Ga", 0.6667, 0.8333, 0.1131], ["Ga", 0.5, 0.0, 0.1131], ["Ga", 0.6667, 0.3333, 0.1131], ["Ga", 0.8333, 0.6667, 0.1131], ["Ga", 0.8333, 0.1667, 0.1131], ["N", 0.1667, 0.6667, 0.1271], ["N", 0.3333, 1.0, 0.1271], ["N", 0.1667, 0.1667, 0.1271], ["N", 0.3333, 0.5, 0.1271], ["N", 0.5, 0.8333, 0.1271], ["N", 0.5, 0.3333, 0.1271], ["N", 0.6667, 0.6667, 0.1271], ["N", 0.8333, 1.0, 0.1271], ["N", 0.6667, 0.1667, 0.1271], ["N", 0.8333, 0.5, 0.1271], ["N", 0.0, 0.8333, 0.1271], ["N", 1.0, 0.3333, 0.1271], ["Ga", 0.1667, 0.6667, 0.1697], ["Ga", 0.3333, 1.0, 0.1697], ["Ga", 0.1667, 0.1667, 0.1697], ["Ga", 0.3333, 0.5, 0.1697], ["Ga", 0.5, 0.8333, 0.1697], ["Ga", 0.5, 0.3333, 0.1697], ["Ga", 0.6667, 0.6667, 0.1697], ["Ga", 0.8333, 1.0, 0.1697], ["Ga", 0.6667, 0.1667, 0.1697], ["Ga", 0.8333, 0.5, 0.1697], ["Ga", 0.0, 0.8333, 0.1697], ["Ga", 1.0, 0.3333, 0.1697], ["N", 0.0, 0.5, 0.1836], ["N", 0.1667, 0.8333, 0.1836], ["N", 0.0, 0.0, 0.1836], ["N", 0.1667, 0.3333, 0.1836], ["N", 0.3333, 0.6667, 0.1836], ["N", 0.3333, 0.1667, 0.1836], ["N", 0.5, 0.5, 0.1836], ["N", 0.6667, 0.8333, 0.1836], ["N", 0.5, 0.0, 0.1836], ["N", 0.6667, 0.3333, 0.1836], ["N", 0.8333, 0.6667, 0.1836], ["N", 0.8333, 0.1667, 0.1836], ["Ga", 0.0, 0.5, 0.2262], ["Ga", 0.1667, 0.8333, 0.2262], ["Ga", 0.0, 0.0, 0.2262], ["Ga", 0.1667, 0.3333, 0.2262], ["Ga", 0.3333, 0.6667, 0.2262], ["Ga", 0.3333, 0.1667, 0.2262], ["Ga", 0.5, 0.5, 0.2262], ["Ga", 0.6667, 0.8333, 0.2262], ["Ga", 0.5, 0.0, 0.2262], ["Ga", 0.6667, 0.3333, 0.2262], ["Ga", 0.8333, 0.6667, 0.2262], ["Ga", 0.8333, 0.1667, 0.2262], ["N", 0.1667, 0.6667, 0.2402], ["N", 0.3333, 1.0, 0.2402], ["N", 0.1667, 0.1667, 0.2402], ["N", 0.3333, 0.5, 0.2402], ["N", 0.5, 0.8333, 0.2402], ["N", 0.5, 0.3333, 0.2402], ["N", 0.6667, 0.6667, 0.2402], ["N", 0.8333, 1.0, 0.2402], ["N", 0.6667, 0.1667, 0.2402], ["N", 0.8333, 0.5, 0.2402], ["N", 0.0, 0.8333, 0.2402], ["N", 1.0, 0.3333, 0.2402], ["H", 0.3333, 1.0, 0.2624], ["H", 0.1667, 0.1667, 0.2624], ["H", 0.3333, 0.5, 0.2624], ["H", 0.5, 0.8333, 0.2624], ["H", 0.6667, 0.6667, 0.2624], ["H", 0.6667, 0.1667, 0.2624], ["H", 0.8333, 0.5, 0.2624], ["H", 0.0, 0.8333, 0.2624], ["H", 1.0, 0.3333, 0.2624], ["O", 0.7029, 0.6182, 0.89], ["P", 0.2376, 0.826, 0.7131], ["Al", 0.3534, 0.6243, 0.7866], ["O", 0.1132, 0.7174, 0.6969], ["Al", 0.1187, 0.5889, 0.6728], ["Al", 0.1723, 0.6967, 0.9466], ["O", 0.2414, 0.2612, 0.689], ["N", 0.9854, 0.2967, 0.805], ["O", 0.7676, 0.8312, 0.9214], ["Al", 0.1743, 0.6665, 0.8737], ["P", 0.0512, 0.1942, 0.8154], ["O", 0.6952, 0.026, 0.9175], ["O", 0.9406, 0.9775, 0.9601], ["O", 0.4597, 0.989, 0.649], ["O", 0.7453, 0.4308, 0.8578], ["O", 0.8889, 0.8036, 0.8546], ["O", 0.4658, 0.8106, 0.7997], ["O", 0.179, 0.3753, 0.6511], ["O", 0.2968, 0.6454, 0.9578], ["Al", 0.8621, 0.4367, 0.9357], ["Al", 0.3306, 0.6092, 0.917], ["O", 0.6422, 0.825, 0.9662], ["P", 0.3646, 0.1744, 0.8959], ["Al", 0.1595, 0.0977, 0.6722], ["O", 0.7941, 0.1237, 0.9642], ["O", 0.4144, 0.6269, 0.7488], ["N", 0.83, 0.1874, 0.6511], ["O", 0.6455, 0.0657, 0.8075], ["P", 0.6073, 0.579, 0.8126], ["O", 0.2068, 0.8697, 0.7424], ["P", 0.8044, 0.6807, 0.7338], ["O", 0.8877, 0.021, 0.8762], ["O", 0.493, 0.9914, 0.761], ["N", 0.9009, 0.0522, 0.8196], ["Al", 0.8259, 0.1318, 0.8918], ["N", 0.6575, 0.6405, 0.6727], ["P", 0.3527, 0.0264, 0.9487], ["O", 0.3558, 0.1184, 0.8647], ["O", 0.1569, 0.2609, 0.958], ["O", 0.8939, 0.5294, 0.9037], ["Al", 0.8674, 0.0618, 0.667], ["O", 0.0109, 0.056, 0.65], ["O", 0.9007, 0.0589, 0.7044], ["P", 0.0152, 0.4155, 0.7811], ["Al", 0.7725, 0.9682, 0.9458], ["O", 0.0036, 0.8058, 0.9131], ["O", 0.5596, 0.7858, 0.6943], ["Al", 0.8659, 0.3949, 0.8742], ["O", 0.4867, 0.3275, 0.8947], ["O", 0.3173, 0.9644, 0.6937], ["N", 0.1679, 0.2018, 0.7941], ["O", 0.1398, 0.9434, 0.8387], ["O", 0.2088, 0.6799, 0.911], ["O", 0.3104, 0.584, 0.8242], ["O", 0.7158, 0.3245, 0.9585], ["P", 0.798, 0.6472, 0.6751], ["P", 0.2112, 0.198, 0.7623], ["O", 0.0064, 0.5471, 0.9589], ["Al", 0.429, 0.7371, 0.8476], ["O", 0.9345, 0.4807, 0.7951], ["O", 0.8155, 0.2183, 0.8594], ["O", 0.257, 0.4266, 0.9169], ["O", 0.0732, 0.9747, 0.7005], ["Al", 0.7875, 0.8897, 0.841], ["Al", 0.069, 0.1409, 0.8771], ["O", 0.8871, 0.6783, 0.6486], ["N", 0.3777, 0.9905, 0.8055], ["O", 0.3092, 0.3447, 0.7491], ["Al", 0.3312, 0.9957, 0.7667], ["P", 0.3022, 0.3947, 0.6704], ["N", 0.936, 0.3441, 0.7509], ["O", 0.5139, 0.6971, 0.6405], ["O", 0.6995, 0.3309, 0.6516], ["Al", 0.8892, 0.6758, 0.8897], ["O", 0.5107, 0.6726, 0.9175], ["Al", 0.6131, 0.4553, 0.8707], ["N", 0.6131, 0.8203, 0.8588], ["Al", 0.314, 0.9727, 0.8422], ["Al", 0.6445, 0.7495, 0.8915], ["O", 0.0338, 0.7071, 0.8623], ["Al", 0.4034, 0.6671, 0.7121], ["P", 0.6109, 0.7519, 0.6667], ["O", 0.1901, 0.845, 0.6478], ["O", 0.2993, 0.1281, 0.7586], ["P", 0.5025, 0.9665, 0.7939], ["N", 0.2278, 0.8741, 0.9595], ["O", 0.5027, 0.0427, 0.9605], ["O", 0.356, 0.513, 0.693], ["O", 0.6827, 0.5059, 0.7998], ["N", 0.3041, 0.1077, 0.6514], ["O", 0.421, 0.4122, 0.6504], ["N", 0.1301, 0.2644, 0.8469], ["Al", 0.8599, 0.5826, 0.7915], ["O", 0.9761, 0.7351, 0.8101], ["O", 0.0679, 0.1084, 0.7438], ["P", 0.9695, 0.9863, 0.7211], ["O", 0.2736, 0.6585, 0.6545], ["O", 0.0553, 0.4844, 0.8634], ["O", 0.4808, 0.5402, 0.7912], ["O", 0.1694, 0.5246, 0.7762], ["O", 0.3371, 0.1427, 0.9639], ["O", 0.7326, 0.8925, 0.6542], ["P", 0.1708, 0.2747, 0.9249], ["Al", 0.195, 0.4552, 0.8504], ["N", 0.2159, 0.1768, 0.9043], ["N", 0.8567, 0.8438, 0.7344], ["P", 0.8336, 0.3285, 0.6625], ["O", 0.8792, 0.6429, 0.7568], ["N", 0.8246, 0.3166, 0.6983], ["O", 0.6427, 0.5878, 0.739], ["N", 0.9673, 0.472, 0.6517], ["O", 0.097, 0.4791, 0.706], ["O", 0.7994, 0.6812, 0.9601], ["O", 0.0229, 0.2176, 0.9099], ["O", 0.8167, 0.2836, 0.9126], ["O", 0.5414, 0.5088, 0.8417], ["Al", 0.4709, 0.5048, 0.7526], ["O", 0.3151, 0.6019, 0.8753], ["P", 0.953, 0.3819, 0.7185], ["Al", 0.9134, 0.832, 0.9392], ["Al", 0.6229, 0.6731, 0.947], ["O", 0.5104, 0.5136, 0.9621], ["O", 0.7043, 0.7355, 0.8128], ["P", 0.3219, 0.9775, 0.6587], ["P", 0.0117, 0.8005, 0.8397], ["Al", 0.8136, 0.1602, 0.8229], ["O", 0.3406, 0.7775, 0.7183], ["Al", 0.6826, 0.1564, 0.9407], ["N", 0.3884, 0.0696, 0.9158], ["N", 0.8488, 0.6275, 0.7046], ["O", 0.3154, 0.8184, 0.8548]]}, "structure_after_r2scan": {"lattice_angstrom": [[9.567, 5.524, 0.0], [-9.567, 5.524, 0.0], [0.0, 0.0, 45.922]], "sites_fractional": [["Ga", 0.9961, 0.4972, 0.6115], ["Ga", 0.1657, 0.8326, 0.6077], ["Ga", 0.0039, 0.0098, 0.6112], ["Ga", 0.1679, 0.3406, 0.6111], ["Ga", 0.3269, 0.6686, 0.6143], ["Ga", 0.3339, 0.1643, 0.6117], ["Ga", 0.4922, 0.4944, 0.6119], ["Ga", 0.6536, 0.8276, 0.6084], ["Ga", 0.4969, 0.999, 0.6083], ["Ga", 0.6689, 0.3319, 0.6115], ["Ga", 0.8353, 0.667, 0.6083], ["Ga", 0.8314, 0.1673, 0.6112], ["N", 0.1596, 0.6632, 0.5964], ["N", 0.3317, 0.0007, 0.5946], ["N", 0.1717, 0.1741, 0.5972], ["N", 0.3343, 0.5065, 0.5973], ["N", 0.4902, 0.8311, 0.5954], ["N", 0.5019, 0.3319, 0.5982], ["N", 0.6634, 0.662, 0.598], ["N", 0.8287, 0.9965, 0.5983], ["N", 0.6652, 0.1654, 0.5964], ["N", 0.8309, 0.4988, 0.5961], ["N", 0.9998, 0.8403, 0.5972], ["N", 0.9994, 0.3317, 0.5965], ["Ga", 0.1661, 0.6653, 0.5546], ["Ga", 0.3335, 0.0007, 0.5534], ["Ga", 0.1683, 0.1686, 0.5548], ["Ga", 0.3333, 0.5016, 0.5551], ["Ga", 0.497, 0.8323, 0.5538], ["Ga", 0.5005, 0.3328, 0.5552], ["Ga", 0.6655, 0.665, 0.5546], ["Ga", 0.8331, 0.0002, 0.5549], ["Ga", 0.6667, 0.1668, 0.5543], ["Ga", 0.8334, 0.499, 0.5542], ["Ga", 0.0005, 0.8351, 0.5542], ["Ga", 0.0006, 0.3335, 0.5546], ["N", 0.0, 0.5, 0.5405], ["N", 0.1667, 0.8333, 0.5405], ["N", 0.0, 0.0, 0.5405], ["N", 0.1667, 0.3333, 0.5405], ["N", 0.3333, 0.6667, 0.5405], ["N", 0.3333, 0.1667, 0.5405], ["N", 0.5, 0.5, 0.5405], ["N", 0.6667, 0.8333, 0.5405], ["N", 0.5, 0.0, 0.5405], ["N", 0.6667, 0.3333, 0.5405], ["N", 0.8333, 0.6667, 0.5405], ["N", 0.8333, 0.1667, 0.5405], ["Ga", 0.0, 0.5, 0.4979], ["Ga", 0.1667, 0.8333, 0.4979], ["Ga", 0.0, 0.0, 0.4979], ["Ga", 0.1667, 0.3333, 0.4979], ["Ga", 0.3333, 0.6667, 0.4979], ["Ga", 0.3333, 0.1667, 0.4979], ["Ga", 0.5, 0.5, 0.4979], ["Ga", 0.6667, 0.8333, 0.4979], ["Ga", 0.5, 0.0, 0.4979], ["Ga", 0.6667, 0.3333, 0.4979], ["Ga", 0.8333, 0.6667, 0.4979], ["Ga", 0.8333, 0.1667, 0.4979], ["N", 0.1667, 0.6667, 0.4839], ["N", 0.3333, 1.0, 0.4839], ["N", 0.1667, 0.1667, 0.4839], ["N", 0.3333, 0.5, 0.4839], ["N", 0.5, 0.8333, 0.4839], ["N", 0.5, 0.3333, 0.4839], ["N", 0.6667, 0.6667, 0.4839], ["N", 0.8333, 1.0, 0.4839], ["N", 0.6667, 0.1667, 0.4839], ["N", 0.8333, 0.5, 0.4839], ["N", 0.0, 0.8333, 0.4839], ["N", 1.0, 0.3333, 0.4839], ["Ga", 0.1667, 0.6667, 0.4413], ["Ga", 0.3333, 1.0, 0.4413], ["Ga", 0.1667, 0.1667, 0.4413], ["Ga", 0.3333, 0.5, 0.4413], ["Ga", 0.5, 0.8333, 0.4413], ["Ga", 0.5, 0.3333, 0.4413], ["Ga", 0.6667, 0.6667, 0.4413], ["Ga", 0.8333, 1.0, 0.4413], ["Ga", 0.6667, 0.1667, 0.4413], ["Ga", 0.8333, 0.5, 0.4413], ["Ga", 0.0, 0.8333, 0.4413], ["Ga", 1.0, 0.3333, 0.4413], ["N", 0.0, 0.5, 0.4274], ["N", 0.1667, 0.8333, 0.4274], ["N", 0.0, 0.0, 0.4274], ["N", 0.1667, 0.3333, 0.4274], ["N", 0.3333, 0.6667, 0.4274], ["N", 0.3333, 0.1667, 0.4274], ["N", 0.5, 0.5, 0.4274], ["N", 0.6667, 0.8333, 0.4274], ["N", 0.5, 0.0, 0.4274], ["N", 0.6667, 0.3333, 0.4274], ["N", 0.8333, 0.6667, 0.4274], ["N", 0.8333, 0.1667, 0.4274], ["Ga", 0.0, 0.5, 0.3848], ["Ga", 0.1667, 0.8333, 0.3848], ["Ga", 0.0, 0.0, 0.3848], ["Ga", 0.1667, 0.3333, 0.3848], ["Ga", 0.3333, 0.6667, 0.3848], ["Ga", 0.3333, 0.1667, 0.3848], ["Ga", 0.5, 0.5, 0.3848], ["Ga", 0.6667, 0.8333, 0.3848], ["Ga", 0.5, 0.0, 0.3848], ["Ga", 0.6667, 0.3333, 0.3848], ["Ga", 0.8333, 0.6667, 0.3848], ["Ga", 0.8333, 0.1667, 0.3848], ["N", 0.1667, 0.6667, 0.3708], ["N", 0.3333, 1.0, 0.3708], ["N", 0.1667, 0.1667, 0.3708], ["N", 0.3333, 0.5, 0.3708], ["N", 0.5, 0.8333, 0.3708], ["N", 0.5, 0.3333, 0.3708], ["N", 0.6667, 0.6667, 0.3708], ["N", 0.8333, 1.0, 0.3708], ["N", 0.6667, 0.1667, 0.3708], ["N", 0.8333, 0.5, 0.3708], ["N", 0.0, 0.8333, 0.3708], ["N", 1.0, 0.3333, 0.3708], ["H", 0.3333, 1.0, 0.3486], ["H", 0.1667, 0.1667, 0.3486], ["H", 0.3333, 0.5, 0.3486], ["H", 0.5, 0.8333, 0.3486], ["H", 0.6667, 0.6667, 0.3486], ["H", 0.6667, 0.1667, 0.3486], ["H", 0.8333, 0.5, 0.3486], ["H", 0.0, 0.8333, 0.3486], ["H", 1.0, 0.3333, 0.3486], ["Ga", 0.0029, 0.5051, 0.9998], ["Ga", 0.178, 0.8429, 0.0002], ["Ga", 0.9961, 0.9984, 0.9995], ["Ga", 0.17, 0.3271, 0.9976], ["Ga", 0.3351, 0.6621, 0.9978], ["Ga", 0.3354, 0.166, 0.0029], ["Ga", 0.5025, 0.4977, 0.0004], ["Ga", 0.6645, 0.8313, 0.0052], ["Ga", 0.503, 0.0017, 0.0024], ["Ga", 0.6717, 0.3323, 0.9981], ["Ga", 0.8295, 0.6668, 0.0], ["Ga", 0.8329, 0.1632, 0.0026], ["N", 0.1703, 0.6691, 0.0132], ["N", 0.3389, 0.0026, 0.0166], ["N", 0.165, 0.1627, 0.014], ["N", 0.3311, 0.4948, 0.013], ["N", 0.4941, 0.8309, 0.0146], ["N", 0.5058, 0.3319, 0.0137], ["N", 0.6668, 0.6649, 0.0164], ["N", 0.8348, 0.9992, 0.0163], ["N", 0.6688, 0.1686, 0.0151], ["N", 0.8341, 0.5008, 0.013], ["N", 0.0034, 0.8336, 0.0126], ["N", 0.0046, 0.3352, 0.0116], ["Ga", 0.1678, 0.6675, 0.0559], ["Ga", 0.3337, 0.9999, 0.0578], ["Ga", 0.1658, 0.1662, 0.0565], ["Ga", 0.3328, 0.4994, 0.0558], ["Ga", 0.4977, 0.8325, 0.057], ["Ga", 0.5019, 0.3337, 0.0563], ["Ga", 0.6668, 0.6656, 0.0576], ["Ga", 0.8343, 0.0001, 0.0578], ["Ga", 0.6665, 0.1675, 0.057], ["Ga", 0.8329, 0.5, 0.056], ["Ga", 0.0004, 0.8334, 0.0558], ["Ga", 0.0018, 0.3344, 0.0557], ["N", 0.0, 0.5, 0.0705], ["N", 0.1667, 0.8333, 0.0705], ["N", 0.0, 0.0, 0.0705], ["N", 0.1667, 0.3333, 0.0705], ["N", 0.3333, 0.6667, 0.0705], ["N", 0.3333, 0.1667, 0.0705], ["N", 0.5, 0.5, 0.0705], ["N", 0.6667, 0.8333, 0.0705], ["N", 0.5, 0.0, 0.0705], ["N", 0.6667, 0.3333, 0.0705], ["N", 0.8333, 0.6667, 0.0705], ["N", 0.8333, 0.1667, 0.0705], ["Ga", 0.0, 0.5, 0.1131], ["Ga", 0.1667, 0.8333, 0.1131], ["Ga", 0.0, 0.0, 0.1131], ["Ga", 0.1667, 0.3333, 0.1131], ["Ga", 0.3333, 0.6667, 0.1131], ["Ga", 0.3333, 0.1667, 0.1131], ["Ga", 0.5, 0.5, 0.1131], ["Ga", 0.6667, 0.8333, 0.1131], ["Ga", 0.5, 0.0, 0.1131], ["Ga", 0.6667, 0.3333, 0.1131], ["Ga", 0.8333, 0.6667, 0.1131], ["Ga", 0.8333, 0.1667, 0.1131], ["N", 0.1667, 0.6667, 0.1271], ["N", 0.3333, 1.0, 0.1271], ["N", 0.1667, 0.1667, 0.1271], ["N", 0.3333, 0.5, 0.1271], ["N", 0.5, 0.8333, 0.1271], ["N", 0.5, 0.3333, 0.1271], ["N", 0.6667, 0.6667, 0.1271], ["N", 0.8333, 1.0, 0.1271], ["N", 0.6667, 0.1667, 0.1271], ["N", 0.8333, 0.5, 0.1271], ["N", 0.0, 0.8333, 0.1271], ["N", 1.0, 0.3333, 0.1271], ["Ga", 0.1667, 0.6667, 0.1697], ["Ga", 0.3333, 1.0, 0.1697], ["Ga", 0.1667, 0.1667, 0.1697], ["Ga", 0.3333, 0.5, 0.1697], ["Ga", 0.5, 0.8333, 0.1697], ["Ga", 0.5, 0.3333, 0.1697], ["Ga", 0.6667, 0.6667, 0.1697], ["Ga", 0.8333, 1.0, 0.1697], ["Ga", 0.6667, 0.1667, 0.1697], ["Ga", 0.8333, 0.5, 0.1697], ["Ga", 0.0, 0.8333, 0.1697], ["Ga", 1.0, 0.3333, 0.1697], ["N", 0.0, 0.5, 0.1836], ["N", 0.1667, 0.8333, 0.1836], ["N", 0.0, 0.0, 0.1836], ["N", 0.1667, 0.3333, 0.1836], ["N", 0.3333, 0.6667, 0.1836], ["N", 0.3333, 0.1667, 0.1836], ["N", 0.5, 0.5, 0.1836], ["N", 0.6667, 0.8333, 0.1836], ["N", 0.5, 0.0, 0.1836], ["N", 0.6667, 0.3333, 0.1836], ["N", 0.8333, 0.6667, 0.1836], ["N", 0.8333, 0.1667, 0.1836], ["Ga", 0.0, 0.5, 0.2262], ["Ga", 0.1667, 0.8333, 0.2262], ["Ga", 0.0, 0.0, 0.2262], ["Ga", 0.1667, 0.3333, 0.2262], ["Ga", 0.3333, 0.6667, 0.2262], ["Ga", 0.3333, 0.1667, 0.2262], ["Ga", 0.5, 0.5, 0.2262], ["Ga", 0.6667, 0.8333, 0.2262], ["Ga", 0.5, 0.0, 0.2262], ["Ga", 0.6667, 0.3333, 0.2262], ["Ga", 0.8333, 0.6667, 0.2262], ["Ga", 0.8333, 0.1667, 0.2262], ["N", 0.1667, 0.6667, 0.2402], ["N", 0.3333, 1.0, 0.2402], ["N", 0.1667, 0.1667, 0.2402], ["N", 0.3333, 0.5, 0.2402], ["N", 0.5, 0.8333, 0.2402], ["N", 0.5, 0.3333, 0.2402], ["N", 0.6667, 0.6667, 0.2402], ["N", 0.8333, 1.0, 0.2402], ["N", 0.6667, 0.1667, 0.2402], ["N", 0.8333, 0.5, 0.2402], ["N", 0.0, 0.8333, 0.2402], ["N", 1.0, 0.3333, 0.2402], ["H", 0.3333, 1.0, 0.2624], ["H", 0.1667, 0.1667, 0.2624], ["H", 0.3333, 0.5, 0.2624], ["H", 0.5, 0.8333, 0.2624], ["H", 0.6667, 0.6667, 0.2624], ["H", 0.6667, 0.1667, 0.2624], ["H", 0.8333, 0.5, 0.2624], ["H", 0.0, 0.8333, 0.2624], ["H", 1.0, 0.3333, 0.2624], ["O", 0.7125, 0.6129, 0.8908], ["P", 0.2497, 0.8198, 0.7125], ["Al", 0.3621, 0.6155, 0.7879], ["O", 0.1246, 0.7077, 0.697], ["Al", 0.1285, 0.579, 0.6726], ["Al", 0.1768, 0.6925, 0.9463], ["O", 0.2597, 0.2732, 0.6896], ["N", 0.9957, 0.2909, 0.8049], ["O", 0.7729, 0.8274, 0.9215], ["Al", 0.1858, 0.6628, 0.8737], ["P", 0.067, 0.1931, 0.8161], ["O", 0.6996, 0.0219, 0.9174], ["O", 0.9441, 0.9745, 0.9602], ["O", 0.4634, 0.9862, 0.6486], ["O", 0.754, 0.4237, 0.8581], ["O", 0.9022, 0.7995, 0.8558], ["O", 0.4748, 0.8015, 0.8021], ["O", 0.1829, 0.3769, 0.6518], ["O", 0.3018, 0.642, 0.958], ["Al", 0.8674, 0.4316, 0.9355], ["Al", 0.3375, 0.6054, 0.9173], ["O", 0.6459, 0.8206, 0.9661], ["P", 0.3731, 0.1714, 0.8961], ["Al", 0.1769, 0.1085, 0.6734], ["O", 0.7955, 0.118, 0.9643], ["O", 0.4245, 0.6229, 0.7503], ["N", 0.8338, 0.1824, 0.6524], ["O", 0.6584, 0.0563, 0.808], ["P", 0.6237, 0.5767, 0.8136], ["O", 0.2226, 0.862, 0.7423], ["P", 0.8238, 0.7015, 0.7348], ["O", 0.8957, 0.0162, 0.8767], ["O", 0.5035, 0.9758, 0.762], ["N", 0.9177, 0.0482, 0.8198], ["Al", 0.8323, 0.1263, 0.8918], ["N", 0.6557, 0.63, 0.6679], ["P", 0.3584, 0.023, 0.9488], ["O", 0.3652, 0.1169, 0.8649], ["O", 0.1642, 0.2596, 0.9585], ["O", 0.903, 0.5252, 0.9038], ["Al", 0.893, 0.0755, 0.6701], ["O", 0.0347, 0.0774, 0.6503], ["O", 0.9353, 0.0892, 0.7074], ["P", 0.0254, 0.4105, 0.7812], ["Al", 0.7758, 0.9638, 0.9456], ["O", 0.0102, 0.8012, 0.9141], ["O", 0.5912, 0.7849, 0.6995], ["Al", 0.8766, 0.3907, 0.8742], ["O", 0.4964, 0.3235, 0.8956], ["O", 0.3218, 0.9601, 0.6935], ["N", 0.1917, 0.2108, 0.796], ["O", 0.1515, 0.9382, 0.839], ["O", 0.216, 0.6753, 0.9112], ["O", 0.3186, 0.5752, 0.8251], ["O", 0.7206, 0.321, 0.9583], ["P", 0.8028, 0.6539, 0.6742], ["P", 0.2371, 0.202, 0.7645], ["O", 0.0111, 0.5426, 0.9589], ["Al", 0.4402, 0.7338, 0.8472], ["O", 0.9467, 0.4793, 0.7942], ["O", 0.8255, 0.2133, 0.8594], ["O", 0.2617, 0.4227, 0.9171], ["O", 0.0914, 0.9877, 0.7018], ["Al", 0.8011, 0.8868, 0.8418], ["Al", 0.0765, 0.1365, 0.8778], ["O", 0.8908, 0.6724, 0.6478], ["N", 0.3922, 0.9862, 0.8062], ["O", 0.341, 0.3453, 0.7508], ["Al", 0.3451, 0.9867, 0.7672], ["P", 0.3109, 0.4029, 0.6703], ["N", 0.9464, 0.3406, 0.751], ["O", 0.5592, 0.7719, 0.6445], ["O", 0.7036, 0.3252, 0.6514], ["Al", 0.8996, 0.6729, 0.89], ["O", 0.5174, 0.6674, 0.9178], ["Al", 0.6241, 0.4495, 0.8714], ["N", 0.6241, 0.8151, 0.8589], ["Al", 0.326, 0.9699, 0.8428], ["Al", 0.6508, 0.742, 0.8915], ["O", 0.0453, 0.7025, 0.863], ["Al", 0.4272, 0.6716, 0.7141], ["P", 0.645, 0.7691, 0.6702], ["O", 0.1945, 0.846, 0.6477], ["O", 0.3137, 0.1205, 0.761], ["P", 0.5139, 0.9577, 0.7952], ["N", 0.2338, 0.8702, 0.9596], ["O", 0.5075, 0.0397, 0.9608], ["O", 0.3663, 0.5255, 0.6916], ["O", 0.6966, 0.5036, 0.7995], ["N", 0.3154, 0.1106, 0.6519], ["O", 0.4243, 0.4178, 0.6491], ["N", 0.1397, 0.2614, 0.8481], ["Al", 0.8739, 0.5831, 0.7906], ["O", 0.9877, 0.7301, 0.8108], ["O", 0.0952, 0.1209, 0.7461], ["P", 0.9938, 0.0048, 0.7233], ["O", 0.2773, 0.6541, 0.652], ["O", 0.0655, 0.4798, 0.864], ["O", 0.4977, 0.5431, 0.7926], ["O", 0.1802, 0.5174, 0.7764], ["O", 0.341, 0.1385, 0.9637], ["O", 0.7922, 0.8943, 0.6654], ["P", 0.1777, 0.271, 0.9253], ["Al", 0.2063, 0.4509, 0.8517], ["N", 0.2249, 0.1743, 0.9048], ["N", 0.8796, 0.8648, 0.7375], ["P", 0.8369, 0.3251, 0.6632], ["O", 0.8944, 0.6512, 0.7563], ["N", 0.8287, 0.318, 0.6989], ["O", 0.6621, 0.6063, 0.7396], ["N", 0.9713, 0.4676, 0.652], ["O", 0.1024, 0.4663, 0.705], ["O", 0.8033, 0.6785, 0.9604], ["O", 0.0292, 0.2111, 0.9107], ["O", 0.8233, 0.2789, 0.9127], ["O", 0.5554, 0.5036, 0.8423], ["Al", 0.4941, 0.5109, 0.7544], ["O", 0.3259, 0.5997, 0.8758], ["P", 0.9594, 0.3752, 0.7186], ["Al", 0.9182, 0.8289, 0.9394], ["Al", 0.6287, 0.6687, 0.9472], ["O", 0.5165, 0.5088, 0.9621], ["O", 0.7226, 0.7326, 0.8141], ["P", 0.3274, 0.9766, 0.6588], ["P", 0.0236, 0.7956, 0.8404], ["Al", 0.8269, 0.1538, 0.8229], ["O", 0.3598, 0.7792, 0.7154], ["Al", 0.6869, 0.1524, 0.9404], ["N", 0.3967, 0.0656, 0.9159], ["N", 0.8658, 0.6626, 0.7038], ["O", 0.3258, 0.8145, 0.8552]]}, "definitions": "The barrier for holes is the channel's valence edge less the insulator's, and that for electrons is the insulator's conduction edge less the channel's. By our own rule, the glass's valence edge passes over one filled level for every 20 anions, which in oxides usually puts it 0.2 to 0.7 eV under the highest, and with nitrogen can put it further. Its conduction edge passes over up to as many empty levels that are spread over fewer than ten atoms.", "run_times": ["r²SCAN and HSE06 on the channel's crystal (4 atoms): 11 s on 16 vCPUs (Intel Xeon).", "melt, quench and vibrations of the glass with PET-MAD, 6 runs (123 atoms): 1,930 to 3,199 s each on 4 vCPUs (AMD EPYC).", "r²SCAN relaxation of the glass in the DFT code, 4 runs (123 atoms): 199 to 381 s each on 16 vCPUs (Intel Xeon).", "levels of the glass in the DFT code, once with HSE06 and twice with dielectric-dependent PBE0, 4 runs (123 atoms): 286 to 351 s each on 16 vCPUs (Intel Xeon).", "r²SCAN relaxation of the glass in the DFT code, with no result, 2 runs: 347 to 522 s each on 16 vCPUs (Intel Xeon).", "melt and quench of the insulator on the channel with PET-MAD, 10 runs (299 atoms): 943 to 1,891 s each on 16 vCPUs (AMD EPYC, Intel Xeon).", "r²SCAN relaxation of the stack in the DFT code, 10 runs (389 atoms): 384 to 1,148 s each on 16 vCPUs (Intel Xeon)."]}